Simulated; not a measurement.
{"formula": "Sr4SeS3", "space_group": "C2/m", "property": "point defect", "of": {"defect": "Co on Sr's site", "site": ["Sr", "4i", 0.3714, 0, 0.129]}, "method": {"name": "HSE06 supercell at one k-point, with the atoms held where r²SCAN+rVV10 left them after a search in PBEsol, and corrected for its size", "program": "VASP 6.6.1, with our DFT code for the band gap and the permittivities, and pydefect 0.10.1 for the correction", "known_error": "Twelve levels of V to Ni in five semiconductors, none an oxide or halide, lay 0.2 eV too near the valence band on average and up to 0.75."}, "notes": ["VASP then ran HSE06 on five of the defect's structures and on the perfect cell, with the atoms held. Those are the states that were stable in r²SCAN or might become so, with any other spin that lay lowest in PBEsol but that neither of the two could hold, and the hybrid hasn't tested any other charge. The valence-band top is the perfect cell's highest level, moved by r²SCAN's step from its k-point to the true top, and the gap of 3.3 eV is HSE06's by our DFT code.", "Only the nearest neighbours are listed, so longer bonds may be left out.", "The remaining notes are on the crystal's structure and ground state.", "The gap in r²SCAN+rVV10 is typically 20 to 30% too narrow, by our tests."], "caution": "Some of these results are doubtful; see the notes after them.", "structure": {"cell": {"a": 14.241, "b": 4.293, "c": 7.44, "beta": 100.04}, "sites": [["Sr", "4i", 0.1255, 0, 0.3804], ["Sr", "4i", 0.3714, 0, 0.129], ["Se", "2a", 0, 0, 0], ["S", "2d", 0, 0.5, 0.5], ["S", "4i", 0.2514, 0, 0.7491]], "relaxed_in": "r²SCAN+rVV10", "starting_structure": "a calculated one from the Materials Project"}, "values": {"host_band_gap_eV": 3.27, "stable_charges": [3, 0, -1], "transition_levels": [{"charges": "+3/0", "above_valence_band_eV": 0.19, "below_conduction_band_eV": 3.08}, {"charges": "0/-1", "above_valence_band_eV": 2.23, "below_conduction_band_eV": 1.04}]}, "ground_state": {"method": "r²SCAN+rVV10", "program": "our DFT code", "energy_above_hull_meV_per_atom": 5, "magnetic_order": "none"}, "notes_on_the_results": {"notes": ["Charges from +3 to −3 were calculated, in a supercell of 48 atoms whose images lie 11.4 Å apart. There, at one mean-value k-point, away from Γ, VASP relaxed 48 defect structures with PBEsol, and then, with r²SCAN+rVV10, the best at each charge that the defect held. A relaxation stops, often at its first step in the second functional, once it is predicted to gain under 4 meV more in the first or 8 meV in the second, and that gain is counted. One that runs out of steps may have up to 50 meV left. The size correction (after Kumagai and Oba) uses a static permittivity of 10.3. Of two sites it is on the one that is lowest at a charge of +1, by 0.16 eV in PBEsol. Its other charges were started only there, and on another site its levels may differ.", "As the Fermi level rises through the gap, the defect's charge goes from +3 to 0, then −1. (+3/0) lies 0.19 eV above the valence-band top and 3.08 eV below the conduction-band bottom. It takes more than one electron at once (negative U), and there the charge +2 lies 0.78 eV higher and +1 lies 0.28 eV higher. (0/−1) lies 2.23 eV above the valence-band top and 1.04 eV below the conduction-band bottom.", "Counting from the valence-band top, the study from r²SCAN+rVV10's energies, in the same gap, has (+3/+1) at 0.08 eV; (+1/0) at 0.31 eV; (0/−1) at 2.00 eV.", "At a charge of 0, with three unpaired electrons and 95% of the atoms' spin on one Co, it has 3 S at 2.36 Å, where Sr had 4 S at 3.01 to 3.04 Å and 2 Se at 3.08 Å (of which 2 Se are now 3.63 Å away and 1 S is now 3.81 Å away), and lies 0.9 Å off the site. At a charge of −1, with two unpaired electrons and 99% of the atoms' spin on one Co, it has 2 S at 2.33 Å and 1 Se at 2.50 Å, where Sr had 4 S at 3.01 to 3.04 Å and 2 Se at 3.08 Å (of which 1 Se is now 4.03 Å away and 2 S are now 4.00 to 4.12 Å away), and lies 1.3 Å off the site. At a charge of +3, with four unpaired electrons and 76% of the atoms' spin on one Co, it has 4 S at 2.27 to 2.39 Å, where Sr had 4 S at 3.01 to 3.04 Å and 2 Se at 3.08 Å (of which 2 Se are now 3.50 to 3.75 Å away), and lies 0.9 Å off the site, and one S atom has moved 2.3 Å towards the defect's site, and one S and one Se have formed a bond of 2.23 Å.", "At a charge of +3, HSE06 leaves a force of 0.7 eV/Å, net of any in the perfect cell, on an atom, so that state might gain up to some tenths of an eV by relaxing.", "Where Co has a partly filled d or f shell, its levels are less sure, since its structures and spins come from semilocal functionals, and a hybrid too can misplace such a shell. That near the valence-band top, and at so high a charge, (+3/0) may not lie in the gap at all, given the error of the correction for the cell's size.", "In r²SCAN another spin lay about as low at a charge of +1. The hybrid may not have been run with that spin, so such a charge may be more stable than it seems here.", "HSE06 often makes so wide a gap too narrow, by a few tenths of an eV or, in the widest, by over 2 eV, so levels may lie further from one edge or both than is given, and one just inside the true gap may be missed."]}, "run_times": {"this_property": ["Our DFT code, r²SCAN single point, 2 runs (8 atoms): 8 s (48 k-points) and 12 s (200 k-points) on 4 vCPUs (AMD EPYC).", "Our DFT code, r²SCAN single point with band energies, 3 runs (8 atoms, 48 k-points): from 8 s (bands at 15 k-points) to 19 s (bands at 97 k-points) on 4 vCPUs (AMD EPYC), summing to 37 s.", "Our DFT code, HSE06 single point (8 atoms, 48 k-points): 23 s on 16 vCPUs (AMD EPYC).", "Our DFT code, r²SCAN single point with band energies (8 atoms, 80 k-points, bands at 4 k-points): 8 s on 4 vCPUs (AMD EPYC 9R45).", "Our DFT code, r²SCAN DFPT Γ-point phonons, permittivity and Born charges with their ground state (8 atoms, 48 k-points, further k-points of its own for the field's response): 2.2 min on 4 vCPUs (Intel Xeon Platinum 8488C).", "pydefect, finite-size charge corrections, 53 runs: 1 to 3 s each on 4 vCPUs, summing to 1.9 min.", "Its runs, timed or not, include those on the perfect crystal, and the semilocal search for the defect's structures."]}}